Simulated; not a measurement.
{"formula": "Ca2Zn4AlSi3", "space_group": "P-4m2", "property": "optical response and colour of a metal", "method": {"name": "r²SCAN", "program": "dft", "known_error": "In our tests on 21 metals, its reflectance near 633 nm missed the measured one by 4 percentage points in the median, but by 19 to 28 in copper, TiN and AuAl₂, and in an earlier test by 38 in VN."}, "notes": ["The spectrum is that of independent particles, without local fields or spin–orbit coupling. The free electrons' damping isn't calculated, but taken as 0.1 eV. The transitions between bands are smeared by 0.1 eV, and their lifetimes, which would smooth peaks and dips, are left out.", "A reflectance is a flat surface's at normal incidence, and the colour is that of its mirror reflection in daylight. They and ε are means over polarisations. The film is free-standing and has that mean ε, and the sunlight is AM1.5G. The sphere is far smaller than the wavelength, and a value for a range is a mean over photon energy.", "The lowest plasmon is taken as the first energy at which ε₁ rises through zero with an ε₂ under 2, or under 5 if that zero is sharp. The strongest peak of energy loss can lie far higher. Over 8 eV ε₁ often grazes zero, so the plasmon can be many eV wide, and another zero could have counted. Its energy hasn't been tested against measurement."], "values": {"unscreened_plasma_energy_of_free_electrons_eV": 4.27, "least_unscreened_plasma_energy_over_polarisations_eV": 1.67, "polarisation_of_plasmon_and_onset": "across c", "lowest_plasmon_eV": 14.12, "interband_onset_eV": null, "reflectance_percent": {"450 nm": 58, "550 nm": 50, "633 nm": 46, "650 nm": 46}, "permittivity_at_633_nm": {"ε1": 13, "ε2": 18}, "interband_ε2": {"0.5 eV": 18, "0.75 eV": 18, "1 eV": 16, "1.25 eV": 12, "1.5 eV": 10, "2 eV": 18, "3 eV": 22, "5 eV": 6.8}, "colour_CIELAB": {"L*": 76, "a*": 0, "b*": -6, "C*": 6}, "sunlight_absorbed_by_an_opaque_piece_percent": 47, "daylight_through_a_10_nm_film_percent": 20, "width_of_hyperbolic_range_eV": 0.34, "absorption_of_a_small_sphere_in_water_um2_per_um3": {"400 to 700 nm": 9.0, "700 to 1350 nm": 6.9}, "mean_interband_ε2_from_800_to_2500_nm": 14}, "structure": {"cell": {"a": 4.106, "c": 10.67}, "sites": [["Ca", "2g", 0, 0.5, 0.2426], ["Zn", "1a", 0, 0, 0], ["Zn", "1b", 0.5, 0.5, 0], ["Zn", "2g", 0, 0.5, 0.6414], ["Al", "1c", 0.5, 0.5, 0.5], ["Si", "1d", 0, 0, 0.5], ["Si", "2g", 0, 0.5, 0.8647]], "relaxed_in": "r²SCAN", "starting_structure": "a calculated one from the Alexandria database"}, "ground_state": {"method": "r²SCAN", "program": "dft", "energy_above_hull_meV_per_atom": 21, "magnetic_order": "none"}, "notes_on_the_results": {"notes": ["The free electrons' plasma energy is 4.27 eV (5.1 across c and 1.7 along c). The plasmon is given for light polarised across c, where the crystal conducts best. That polarisation's ε₁ first rises through zero at 1.37 eV, but with an ε₂ of 9.2 that is too damped to count as a plasmon. The lowest zero that is sharp, or has little loss, is the plasmon at 14.12 eV.", "Up to 8 eV, the mean ε₂ of the transitions between bands has a local peak of 29 at 2.7 eV. For light polarised across c, the ε₂ of the transitions between bands is already over 1 at 0.3 eV, the lowest energy that is looked at, so no onset is given. A clear window, in which it stays under 1 just above the plasmon, is looked for only where the plasmon lies under 5 eV.", "At 633 nm, by axis, ε is 8.8 + 14i across c and 21 + 25i along c. Depending on the polarisation, it reflects 43% across c and 53% along c, a contrast of 10 points.", "Between 0.5 and 5 eV, a small sphere of it in water absorbs with its most prominent peak at 1.32 eV, where its cross-section for each volume is 11 μm² per μm³ and ε is −2.0 + 9.4i for the polarisation that absorbs most. By 5 eV that cross-section has risen further, to 65. The sphere's plasmon needs ε₁ near −3.5 and a small ε₂.", "From 0.41 eV to 0.75 eV the crystal is hyperbolic: ε₁ is negative for one polarisation and positive for another, and in both larger in size than ε₂. The loss matters least at 0.52 eV, where ε is −93 + 40i across c and 25 + 9.5i along c. Its lower end is set by the positive ε₁, and just beyond it ε is 11 + 13i along c. Its upper end is set by the positive ε₁, and just beyond it ε is 24 + 24i along c."]}, "run_times": {"this_property": ["r²SCAN single point with independent-particle optics (10 atoms, 324 k-points, 162-point k-mesh for the optics, 105 bands, k·p interpolation between the k-points): 69 s on 4 vCPUs (AMD EPYC)."]}}